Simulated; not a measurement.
{"material": "amorphous SiO₂/largely crystalline HfO₂ with an oxide layer of 75% Sn and 25% Ca", "family": "dipole layers between amorphous silica and largely crystalline hafnia", "design": {"dopant": "Ca", "codopant": "Sn", "share": 75}, "added_cations_1e14_per_cm2": {"Ca": 1.81, "Sn": 5.44}, "method": "Learned potentials made this structure. NEP89 quenched the two films, and PET-MAD relaxed them, and then, with every mass set to 25 u, melted the middle of the stack at 5000 K, held it at 3200 K for 4.5 ps, cooled it to 1400 K in 9 ps and then to 100 K, and relaxed it. r²SCAN at 500 eV (PAW, Γ point, dipole correction) then relaxed it for up to 12 steps, towards 0.12 eV/Å. Atoms tagged 0 stayed where the potentials put them, and those tagged 2 moved as one body. The undoped stacks' and crystalline oxides' values were calculated beforehand in the DFT code, with the same PAW files. A threshold shift is the vacuum step of a blank, which is the same stack with a layer of HfO₂, less this stack's.", "check_against_measurements": "This method missed its check: for six elements, differences between mean shifts were 0.32 V off, where 0.25 was allowed and predicting no change gives 0.44. That supports a large change's direction, and not its size. The other quantities are unchecked. No measured shift was compared for Ca. No measured shift was compared for Sn.", "limits": "There is no silicon channel, gate metal or fixed charge, and the layer was put at the interface by hand. The potentials have no explicit long-range electrostatics. PET-MAD's energies favour large dipoles more than r²SCAN's do, so it probably exaggerates differences between layers. The slab's free faces can set its gap. The melt's height is fixed by an assumed volume for each oxide, which the added thickness mostly repeats.", "note": "This is one small glass. Its step scatters from glass to glass by 0.6 to 1.2 V, depending on the layer, so only the mean of many is a prediction. A state's shares are as the DFT code divides it among the atoms, and another division would give other shares.", "zero_of_the_shifts": "The blank only adds HfO₂ to HfO₂, which should shift nothing, yet its vacuum step lies 0.26 ± 0.05 V from that of the stack with no layer, for an unknown cause. So the zero of these shifts is unsure by about that much, and those from the blank were mostly more negative than the measured ones. This layer's mean shift is negative from the blank and positive from the stack with no layer, so the calculation doesn't show which way it moves a threshold.", "threshold_shift_of_all_cells_V": {"mean": -0.205, "standard_error": 0.081, "cells": 120, "mean_from_the_stack_with_no_layer": 0.043}, "r2SCAN": {"vacuum_step_hafnia_less_silica_eV": -1.504, "slab_gap_eV": 0.322, "highest_filled_state_shares": {"O": 0.96, "Si": 0.0, "Hf": 0.01, "Sn": 0.02, "Ca": 0.02}, "lowest_empty_state_shares": {"O": 0.54, "Si": 0.0, "Hf": 0.06, "Sn": 0.4, "Ca": 0.0}, "threshold_shift_V": 0.153, "largest_force_left_eV_per_angstrom": 2.102, "dopants": {"Ca": {"effective_coordination_number": 4.5, "oxygen_bond_angstrom": 2.28, "share_of_its_oxygens_on_Si": 0.44, "share_of_its_oxygens_on_Hf": 0.67}, "Sn": {"effective_coordination_number": 4.89, "oxygen_bond_angstrom": 2.036, "share_of_its_oxygens_on_Si": 0.37, "share_of_its_oxygens_on_Hf": 0.63}}, "Si_O_Si_bridges": 40, "oxygens_on_one_Si": 16, "O_O_bonds": 0}, "structure_from_the_learned_potentials": {"cell_angstrom": [10.5, 10.5, 29.0], "elements": "O O O O Si O O Si O Si O Si O O O O O Si Si O O Si Si Si O Si O O O Si O O O Si Si O O O Si O Si O O Si O Si O O Si O O O O O Si O O O O O O Si O Si Si O O O Si O O Si O O Hf O O O O O Hf O Hf Hf O O O Hf Hf O Hf Hf O O Hf Hf O O O O O O O O O Hf O O Hf Hf O O O O O O O Hf O O O Hf Hf Hf O Hf Hf O O O Hf O O O Hf O O O Hf O Hf O Hf O O Sn O O Sn O O Sn O Ca O O Sn O O Sn Ca O O O Sn O", "tags": "1110101011001110101010100111111101010000011100000000000110011100111100011122121222121121222221111111221212212122121121211121112222122112211121221111111111111111111111", "positions_angstrom": [[0.384, 9.002, 14.536], [8.224, 8.309, 9.91], [9.7, 2.119, 12.106], [5.884, 2.443, 5.651], [0.207, 2.761, 11.023], [0.564, 1.267, 5.566], [7.36, 1.381, 12.736], [8.22, 1.629, 8.451], [8.728, 5.956, 9.495], [3.076, 6.052, 10.331], [4.979, 0.571, 7.417], [3.121, 4.092, 7.834], [4.633, 7.993, 15.223], [0.282, 9.182, 9.662], [8.865, 10.276, 11.301], [8.508, 2.124, 5.412], [10.278, 8.263, 11.912], [9.2, 8.319, 6.028], [1.58, 8.386, 9.145], [8.0, 7.351, 5.422], [5.476, 0.844, 10.023], [5.835, 0.018, 8.67], [5.495, 6.613, 15.003], [1.862, 1.843, 8.928], [3.276, 1.653, 5.782], [4.34, 8.075, 9.076], [8.128, 1.898, 10.049], [3.226, 4.909, 9.211], [10.092, 5.537, 11.965], [10.426, 7.893, 13.482], [7.633, 4.717, 11.591], [1.76, 6.942, 9.902], [7.012, 6.582, 7.7], [9.036, 5.065, 10.827], [3.934, 6.487, 6.321], [3.068, 9.059, 9.35], [9.583, 1.3, 7.648], [5.411, 6.386, 5.627], [4.66, 1.943, 6.601], [0.157, 7.94, 5.379], [6.974, 6.236, 6.098], [5.741, 6.18, 13.452], [3.193, 1.961, 9.8], [8.439, 1.288, 11.529], [1.915, 0.639, 7.837], [9.534, 1.0, 6.045], [1.792, 3.168, 7.966], [2.84, 7.321, 5.462], [8.152, 7.243, 8.66], [7.395, 0.229, 8.263], [2.162, 9.77, 5.576], [4.149, 7.168, 7.763], [7.429, 4.682, 5.78], [3.195, 5.057, 6.546], [1.643, 8.293, 5.959], [3.04, 5.523, 11.835], [4.42, 7.002, 10.283], [9.048, 9.944, 5.777], [7.467, 2.858, 7.693], [7.044, 2.125, 15.341], [5.186, 3.404, 10.873], [7.622, 0.978, 14.325], [4.41, 3.12, 7.69], [1.981, 0.748, 6.191], [4.484, 1.928, 10.776], [0.645, 1.635, 9.943], [5.669, 8.94, 8.897], [9.878, 3.838, 10.143], [7.337, 3.072, 6.085], [9.196, 7.953, 7.631], [1.437, 8.235, 7.556], [9.522, 8.962, 10.684], [2.267, 3.994, 14.315], [0.507, 8.586, 19.816], [2.104, 0.489, 23.193], [0.352, 6.888, 23.617], [0.412, 4.93, 18.003], [2.108, 9.736, 21.609], [7.574, 4.544, 15.399], [5.605, 9.743, 21.605], [9.103, 0.491, 23.191], [5.605, 7.216, 21.806], [9.062, 3.027, 15.821], [5.604, 0.493, 23.189], [5.032, 10.486, 17.29], [9.165, 1.164, 14.803], [5.604, 1.966, 21.799], [5.693, 3.559, 15.861], [7.356, 8.33, 22.089], [7.355, 4.448, 23.562], [5.604, 5.743, 23.194], [0.356, 3.076, 22.091], [3.856, 4.447, 23.566], [10.148, 4.807, 15.256], [5.626, 9.764, 19.32], [1.48, 4.333, 16.27], [5.424, 2.919, 17.809], [2.629, 3.429, 17.704], [3.956, 0.51, 19.515], [0.358, 3.4, 20.013], [0.355, 4.446, 23.562], [9.105, 7.211, 21.796], [0.493, 2.597, 16.134], [7.358, 6.89, 23.616], [7.593, 9.299, 17.57], [7.355, 3.08, 22.088], [2.105, 7.209, 21.803], [2.033, 6.32, 19.384], [3.853, 8.328, 22.093], [9.114, 4.353, 19.287], [7.355, 9.698, 23.564], [0.353, 9.695, 23.56], [7.473, 3.344, 20.06], [2.105, 1.959, 21.801], [5.07, 3.447, 13.834], [4.305, 5.474, 19.013], [3.852, 6.889, 23.621], [2.135, 4.325, 19.466], [9.106, 1.962, 21.801], [5.504, 7.922, 17.955], [3.819, 3.215, 20.036], [0.505, 7.047, 18.301], [3.854, 3.079, 22.091], [6.134, 9.225, 16.223], [6.967, 0.628, 19.672], [2.205, 9.76, 19.356], [2.104, 5.739, 23.194], [5.604, 4.494, 21.607], [3.854, 1.639, 23.617], [3.856, 9.697, 23.566], [3.642, 7.044, 18.135], [7.354, 1.64, 23.614], [9.102, 9.739, 21.606], [3.783, 8.456, 19.834], [5.686, 4.102, 19.424], [9.106, 4.488, 21.605], [0.354, 1.637, 23.62], [2.075, 8.497, 17.731], [7.644, 7.309, 18.361], [1.474, 3.299, 11.839], [9.104, 5.742, 23.188], [2.381, 0.547, 14.471], [0.356, 8.325, 22.088], [2.107, 4.488, 21.61], [6.896, 7.181, 15.729], [5.838, 4.518, 12.36], [1.965, 0.63, 17.879], [6.912, 10.088, 14.634], [3.293, 2.149, 13.911], [8.751, 3.153, 17.711], [4.04, 1.414, 12.224], [1.352, 5.046, 12.809], [1.208, 6.827, 13.69], [2.374, 8.195, 15.176], [9.294, 6.414, 19.34], [8.974, 7.273, 13.813], [8.687, 6.21, 15.374], [4.906, 5.437, 15.942], [7.226, 8.362, 19.995], [8.875, 0.227, 19.435], [0.641, 0.414, 15.742], [7.054, 5.389, 18.528], [9.35, 7.222, 16.97], [2.237, 6.288, 16.661], [3.738, 1.623, 17.747], [4.079, 2.273, 15.794]]}, "structure_after_r2SCAN": {"cell_angstrom": [10.5, 10.5, 29.0], "elements": "O O O O Si O O Si O Si O Si O O O O O Si Si O O Si Si Si O Si O O O Si O O O Si Si O O O Si O Si O O Si O Si O O Si O O O O O Si O O O O O O Si O Si Si O O O Si O O Si O O Hf O O O O O Hf O Hf Hf O O O Hf Hf O Hf Hf O O Hf Hf O O O O O O O O O Hf O O Hf Hf O O O O O O O Hf O O O Hf Hf Hf O Hf Hf O O O Hf O O O Hf O O O Hf O Hf O Hf O O Sn O O Sn O O Sn O Ca O O Sn O O Sn Ca O O O Sn O", "tags": "1110101011001110101010100111111101010000011100000000000110011100111100011122121222121121222221111111221212212122121121211121112222122112211121221111111111111111111111", "positions_angstrom": [[-0.119, 8.935, 14.42], [8.173, 8.332, 9.881], [9.616, 2.085, 12.117], [5.884, 2.443, 5.651], [0.136, 2.704, 11.016], [0.564, 1.267, 5.566], [7.102, 1.428, 12.502], [8.22, 1.629, 8.451], [8.672, 5.956, 9.522], [3.008, 6.088, 10.268], [4.979, 0.571, 7.417], [3.121, 4.092, 7.834], [4.204, 8.009, 14.925], [0.264, 9.266, 9.619], [8.804, 10.287, 11.291], [8.508, 2.124, 5.412], [10.208, 8.24, 11.786], [9.2, 8.319, 6.028], [1.56, 8.436, 9.125], [8.0, 7.351, 5.422], [5.48, 0.775, 10.058], [5.835, 0.018, 8.67], [5.048, 6.617, 14.767], [1.862, 1.843, 8.928], [3.276, 1.653, 5.782], [4.326, 8.082, 9.064], [8.131, 1.961, 10.026], [3.198, 4.898, 9.225], [9.915, 5.522, 11.998], [10.104, 7.815, 13.3], [7.493, 4.665, 11.598], [1.69, 6.976, 9.89], [7.012, 6.582, 7.7], [8.884, 5.038, 10.821], [3.934, 6.487, 6.321], [3.056, 9.065, 9.367], [9.583, 1.3, 7.648], [5.411, 6.386, 5.627], [4.66, 1.943, 6.601], [0.157, 7.94, 5.379], [6.974, 6.236, 6.098], [5.506, 6.22, 13.266], [3.16, 1.883, 9.828], [8.347, 1.291, 11.474], [1.915, 0.639, 7.837], [9.534, 1.0, 6.045], [1.792, 3.168, 7.966], [2.84, 7.321, 5.462], [8.152, 7.243, 8.66], [7.395, 0.229, 8.263], [2.162, 9.77, 5.576], [4.149, 7.168, 7.763], [7.429, 4.682, 5.78], [3.195, 5.057, 6.546], [1.643, 8.293, 5.959], [2.934, 5.547, 11.79], [4.368, 7.001, 10.279], [9.048, 9.944, 5.777], [7.467, 2.858, 7.693], [6.479, 2.113, 15.014], [5.112, 3.306, 10.807], [7.078, 0.933, 14.066], [4.41, 3.12, 7.69], [1.981, 0.748, 6.191], [4.451, 1.812, 10.767], [0.612, 1.635, 9.926], [5.654, 8.94, 8.894], [9.846, 3.861, 10.209], [7.337, 3.072, 6.085], [9.196, 7.953, 7.631], [1.437, 8.235, 7.556], [9.474, 9.016, 10.581], [1.899, 3.985, 14.209], [-0.442, 8.838, 19.209], [1.424, 0.326, 22.823], [-0.328, 6.724, 23.248], [-0.191, 4.855, 17.709], [1.428, 9.572, 21.239], [7.02, 4.501, 15.084], [4.925, 9.58, 21.236], [8.423, 0.327, 22.821], [4.925, 7.052, 21.436], [8.493, 2.961, 15.496], [4.924, 0.329, 22.82], [4.512, 10.419, 17.053], [8.585, 0.989, 14.672], [4.924, 1.802, 21.43], [5.144, 3.557, 15.561], [6.676, 8.166, 21.719], [6.675, 4.284, 23.192], [4.924, 5.579, 22.824], [-0.324, 2.912, 21.721], [3.176, 4.283, 23.196], [9.575, 4.744, 14.941], [4.949, 9.606, 19.035], [0.87, 4.29, 15.955], [4.833, 2.85, 17.479], [2.032, 3.369, 17.361], [3.348, 0.43, 19.215], [-0.294, 3.215, 19.636], [-0.325, 4.282, 23.193], [8.425, 7.048, 21.427], [-0.08, 2.544, 15.807], [6.678, 6.726, 23.246], [7.176, 9.216, 17.328], [6.675, 2.916, 21.719], [1.425, 7.045, 21.433], [1.398, 6.27, 19.038], [3.173, 8.164, 21.723], [8.499, 4.202, 18.963], [6.675, 9.534, 23.194], [-0.327, 9.531, 23.19], [6.821, 3.2, 19.684], [1.425, 1.795, 21.432], [4.566, 3.562, 13.598], [3.712, 5.421, 18.723], [3.172, 6.725, 23.251], [1.447, 4.242, 19.119], [8.426, 1.798, 21.432], [4.949, 7.891, 17.665], [3.162, 3.099, 19.645], [-0.057, 6.962, 17.851], [3.174, 2.915, 21.721], [5.627, 9.209, 15.952], [6.482, 0.409, 19.396], [1.614, 9.755, 19.003], [1.424, 5.575, 22.825], [4.924, 4.33, 21.238], [3.174, 1.475, 23.247], [3.176, 9.533, 23.196], [3.047, 6.956, 17.805], [6.674, 1.476, 23.245], [8.422, 9.575, 21.236], [3.154, 8.384, 19.484], [5.057, 4.018, 19.112], [8.426, 4.325, 21.235], [-0.326, 1.473, 23.251], [1.504, 8.454, 17.458], [7.058, 7.117, 17.964], [1.422, 3.234, 11.842], [8.424, 5.578, 22.819], [1.856, 0.562, 14.13], [-0.324, 8.161, 21.718], [1.427, 4.324, 21.24], [6.431, 7.16, 15.58], [5.609, 4.537, 12.206], [1.416, 0.578, 17.501], [6.227, 10.1, 14.322], [2.858, 2.146, 13.562], [8.183, 3.041, 17.386], [3.985, 1.27, 12.224], [1.225, 5.091, 12.663], [0.923, 6.832, 13.619], [2.006, 8.443, 14.838], [8.716, 6.325, 18.998], [8.578, 7.291, 13.489], [8.146, 6.137, 14.961], [4.397, 5.476, 15.7], [6.635, 8.195, 19.625], [8.167, -0.692, 19.213], [0.102, 0.391, 15.446], [6.447, 5.253, 18.14], [8.79, 7.04, 16.612], [1.617, 6.263, 16.401], [3.184, 1.6, 17.417], [3.604, 2.134, 15.456]]}, "run_times": ["melt and quench of 2 cells with the learned potential PET-MAD, 64 runs (166 atoms): 2,030 to 5,473 s each on 4 vCPUs (AMD EPYC, Intel Xeon).", "r²SCAN relaxation, 126 runs (166 atoms): 122 to 878 s each on 16 vCPUs (AMD EPYC, Intel Xeon).", "HSE06 single point, 4 runs (166 atoms): 543 to 712 s each on 16 vCPUs (AMD EPYC, Intel Xeon)."]}